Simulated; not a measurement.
{"formula": "CsSCN", "space_group": "Pnma", "property": "the elastic constants, and the bulk, shear and Young's moduli", "method": {"name": "small strains, starting from the crystal as relaxed in revPBE+D3", "program": "our DFT code", "run_in": "revPBE+D3", "as_run": ["Our DFT code strained the relaxed crystal, in revPBE+D3."], "by_quantity": ["bulk modulus: revPBE+D3, Hill's mean"], "in_general": "The cell is strained slightly along each independent direction, its atoms are relaxed, and the elastic constants are read from the stresses, in the ground state's own method and magnetic order. The moduli are Hill's means for a dense polycrystal at 0 K. They say how a perfect crystal gives at first, and nothing of when it yields or breaks. Our DFT code, VASP or ABINIT gives the forces and stresses, and our own scripts fit the constants to them. Outside our DFT code they also relax the atoms, and they correct VASP's stress for its cutoff."}, "notes": ["Our DFT code strained the relaxed crystal, in revPBE+D3."], "caution": "Some of these results are doubtful; see the notes after them.", "structure": {"cell": {"a": 8.132, "b": 6.457, "c": 8.44}, "sites": [["Cs", "4c", 0.1746, 0.25, 0.1054], ["C", "4c", 0.1705, 0.25, 0.5587], ["N", "4c", 0.284, 0.25, 0.4697], ["S", "4c", 0.0164, 0.25, 0.6845]], "relaxed_in": "revPBE+D3", "starting_structure": "a calculated one from the Materials Project"}, "values": {"bulk_modulus_in_GPa": 10, "shear_modulus_in_GPa": 3, "Young's_modulus_in_GPa": 9}, "notes_on_the_results": {"notes": ["Elastic constants in GPa (atoms relaxed under strains of about 1%, x along a and y in the plane of a and b): C₁₁ = 16.6, C₁₂ = 4.8, C₁₃ = 12.3, C₂₂ = 16.7, C₂₃ = 3.3, C₃₃ = 22.6, C₄₄ = 0.8, C₅₅ = 7.6, C₆₆ = 2.5.", "A polycrystal, by Hill's mean: bulk modulus 10.4 GPa, shear modulus 3.4 GPa, Young's modulus 9.3 GPa, Poisson's ratio 0.35. The crystal is so anisotropic that the mean is only a rough guide, since Reuss's and Voigt's bounds put the shear modulus between 2.3 and 4.6 GPa."]}, "run_times": {"this_calculation": ["Our DFT code, revPBE+D3 relaxation in a fixed cell for the elastic constants, 7 runs (16 atoms, 54 k-points): from 6 s (2 steps) to 14 s (5 steps) on 16 vCPUs, summing to 64 s."]}}